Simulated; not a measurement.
{"title": "Selective deposition: binding and first reactions of SiH₂Cl₂ [dichlorosilane] on Si₀.₅Ge₀.₅(100)-(2×1), with one H on each dimer atom", "notation": "A star marks what is bound to the surface.", "series": [{"series": "Selective deposition: SiH₂Cl₂ [dichlorosilane] on each surface", "what_changes": "the surface"}, {"series": "Selective deposition: each precursor on Si₀.₅Ge₀.₅(100)-(2×1), with one H on each dimer atom", "what_changes": "the precursor"}], "method": {"slab": "The slab was cut from the bulk crystal, with 7 atomic layers and an H-capped back. The lowest 2 layers and their H are held. For this record DFT relaxed all but the 32 held atoms of the slab's 80 (Ge₂₈Si₂₈H₂₄), in a periodic cell of 11.07 by 11.07 Å at 90° (1.22 nm²) that is 27.5 Å high.", "dft": "Plane-wave PAW DFT, with a cutoff of 510 eV (around which the plane waves fade out), a 2×2 mesh of k-points shifted from Γ by 0.5 and 0.5 of a step, Gaussian smearing of 0.01 eV and a dipole correction. Each gas is one molecule in a box, at the same cutoff. Structures were converged on r²SCAN+rVV10's own forces, to 0.03 eV/Å unless a doubt says otherwise, by our optimiser, in which a learned potential only chooses the next point. Each energy is then a single point with a search for lower electronic states, magnetic ones included. The values in HSE06-D3(BJ), optB88-vdW, rev-vdW-DF2 and ωB97M-V are such single points on r²SCAN+rVV10's structures, and not those methods' own minima or saddles.", "search_for_poses": "Poses of the whole molecule were proposed by the learned potential PET-MAD-S 1.6.0 and another learned potential, from 208 starts and by brief heating. DFT relaxed 6 of the lowest. The bound state is the lowest that stayed whole, of those and of the reactions' own starts, and a lower one may exist.", "search_for_reactions": "The sorts of reaction were chosen by rule, from the molecule's groups and the face's sites. Each was searched with the potential PET-MAD (PET-MAD-S 1.6, learned from r²SCAN without spin), with D3(BJ) added, from many docked starts at a few sites of each kind and from the lowest poses, by climbing from half-made bonds and by driving them. A second search with a learned potential proposed further paths. DFT followed the likeliest paths of the likeliest sorts, going by their tops and by how firmly their products are held. A product is its own path's, and a lower one may lie at another site. A saddle has a negative curvature in DFT, and was followed down on both sides. No barrier was searched for between the gas, the bound state and a path's own start. A lower path, or another reaction altogether, may exist.", "warnings": "The optimiser's points go through the program's interface for dynamics, which can warn of a trajectory's energy whenever the search jumps to an unrelated structure. A real change of electronic state at a given structure shows against its single point, and is then listed as a doubt.", "states": "All of these are r²SCAN+rVV10's, unless a key names another method. An atom's number is its place in the cell, and a bonded neighbour is any atom within about 1.3 times the sum of the covalent radii, which at a saddle can be a mere contact. Energies count from the surface before the step, with any arriving gas far away. An imaginary wavenumber is from DFT's curvature along a direction that the optimiser's model gave, so its size is a lower limit. Bader's charges are left out where their basins were doubtful, and on a slab with covalent bonds between like atoms, where their signs can mislead. Löwdin's are on another scale, and are too positive by the electrons that their orbitals miss, as their mean shows. A slab's gap and edges are those of the whole thin slab at its k-points, surface states and underside included, so they aren't the material's own. Those points omit Γ, so they can overstate even the slab's gap, and serve only to compare states. Where a molecule has no bound empty level, its LUMO is a state of its box. The dipole is the whole cell's, and is positive where its positive end is on top. Lists of vibrations hold the other atoms still, and so can give a smaller imaginary one. Positions are those of the molecule and the atoms that hold it, with the vacuum along +z."}, "known_errors": ["This method's transition states missed our check against measurements: r²SCAN+rVV10 put 18 of 19, mostly of small molecules on silicon and metals, lower against the gas than experiments do, and was off by 0.38 eV on average (76% of their mean size, or 3.7 decades in a rate at 250 °C), and rev-vdW-DF2 by 0.30 eV (59%). A second check judged r²SCAN+rVV10's mean errors by pass marks that we fixed beforehand. Its measurements are mostly of small molecules, and its desorptions mostly of weakly bound ones, near 200 K. The 55 free-energy barriers to desorption from metals were 22% off, mostly too high, which passes, but is no better than guessing one value for all (rev-vdW-DF2 was 30% off, mostly too low, and misses). Without Au and Ag r²SCAN+rVV10's error is 32%, which would miss. The 31 on bare oxides and graphite were 18% off, which passes (rev-vdW-DF2 was 29% off, and misses). The 20 prefactors of desorption were 1.5 decades off, mostly too high, which only just passes, but is no better than guessing one value for all. The 16 free-energy barriers to a first reaction on metals were 26% off, mostly too low, which misses (rev-vdW-DF2 was 26% off, mostly too low, and misses). The 14 free-energy barriers to a layer's decomposition on metals were 51% off, mostly too high, which misses, and is no better than guessing one value for all (rev-vdW-DF2 was 50% off, and misses). The worst was four times too high, in a perfect layer that left its fragments no free site, and 3 more layers gave no value. The 10 chances that a precursor reacts at a collision were 4.2 decades off, too high in 8, which misses, and is no better than guessing one value for all (rev-vdW-DF2 was 4.0 decades off, too high in 8, and misses). About half of those references are our estimates from the dose that saturates a face, whereas the calculation is for its best site. The 12 chances that H₂ or CH₄ reacts at a collision with a metal were 1.6 decades off, too high in 12, which passes (rev-vdW-DF2 was 1.0 decades off, too high in 10, and passes). The 43 full layers' densities were 27% off, which misses. On metals the outcome was right for 42 of 43 molecules that react on heating, and 18 of 27 that leave whole, which misses. Another 5 of its slowest cases hadn't ended. No rate was checked for a precursor of Mo, Ru or Hf, on a native oxide, or for any precursor on a layer.", "In r²SCAN+rVV10, 39 bound states moved by 0.02 eV on average (1% of the binding), and by 0.2 eV at most. The tops of 34 fastest reactions moved by 0.11 eV (11% of the barrier): four were lower by 0.1 to 0.5 eV, and three were higher, the worst by 0.8 and 1.2 eV. Once a slower reaction's top fell by 0.5 eV, which made it the fastest. Both searches share their potentials and their rules for sites, so they can miss the same path.", "Outside the rates, energies are electronic ones, extrapolated to no smearing, with no zero-point, thermal or entropy terms and no spin–orbit coupling. They hold for this slab and coverage, and the slab's size wasn't varied for this case.", "The face is one ideal slab, without steps, defects or impurities other than any that its description names, and it carries one such molecule in each cell.", "These are calculated steps on ideal slabs, and no forecast of whether or where a film grows, even where the methods agree. A rule that we built on such steps called 22 of 50 published cases of selective deposition rightly (44%), where always saying “no selectivity” gets 25.", "Our H-terminated SiGe(100) is taken to keep all its H, but a dimer's loss of H₂ costs only 1.7 eV on average in r²SCAN+rVV10. So a hot face has some bare dimers, whose reactions are left out, and can outweigh those that are given."], "doubts": ["The alloy is one random arrangement, with each layer half Ge and every dimer Si–Ge, whereas Ge gathers at a real face."], "binding": {"value": {"quantity": "adsorption energy, which is negative where it binds. With its sign turned it's the barrier to desorption, if none lies in the way of adsorption", "eV": {"r²SCAN+rVV10": -0.3, "HSE06-D3(BJ)": -0.45, "optB88-vdW": -0.39, "rev-vdW-DF2": -0.29, "ωB97M-V": -0.38}, "agreement": "The slab's 5 methods with dispersion agree on the sign, and span 0.16 eV, or 53% of r²SCAN+rVV10's value."}, "relaxed_poses_above_the_lowest_in_r²SCAN+rVV10_eV": "0.00, 0.00, 0.01, 0.01, 0.02, 0.02. These are the relaxations' own energies, before any search for a lower magnetic state.", "held_by": "no bond or hydrogen bond, going by distances", "shortest_distances_Å": {"its Si to the face's H": 2.95}, "states": {"the surface alone": {"bonded_neighbours_Å": {"H77": "Si53 1.49", "H80": "Ge56 1.54"}, "loewdin_charges_e": {"H77": -0.05, "H80": -0.01, "mean of all atoms": 0.03}, "gap_eV": {"r²SCAN+rVV10": 1.68, "HSE06-D3(BJ)": 2.07}, "band_edges_from_the_vacuum_eV": {"r²SCAN+rVV10": {"highest_filled": -5.06, "lowest_empty": -3.38}, "HSE06-D3(BJ)": {"highest_filled": -5.27, "lowest_empty": -3.2}}, "dipole_e_Å": 0.01}, "the free molecule": {"bonded_neighbours_Å": {"Si81": "H83 1.47, H82 1.47, Cl84 2.04, Cl85 2.04", "Cl84": "Si81 2.04"}, "loewdin_charges_e": {"Si81": 0.97, "Cl84": -0.24, "mean of all atoms": 0.07}, "homo_lumo_gap_eV": {"r²SCAN+rVV10": 7.38, "HSE06-D3(BJ)": 8.02}}, "the bound molecule": {"bonded_neighbours_Å": {"H77": "Si53 1.49", "H80": "Ge56 1.54", "Si81": "H83 1.47, H82 1.48, Cl84 2.04, Cl85 2.04", "Cl84": "Si81 2.04"}, "loewdin_charges_e": {"H77": -0.07, "H80": -0.03, "Si81": 0.93, "Cl84": -0.23, "mean of all atoms": 0.03}, "gap_eV": {"r²SCAN+rVV10": 1.67, "HSE06-D3(BJ)": 2.07}, "dipole_e_Å": -0.14}}, "vibrations": {"method": "r²SCAN+rVV10, harmonic, with imaginary wavenumbers written as negative", "moving_atoms": "H2Cl2Si", "zero_point_energy_less_the_reactants_eV": 0.01, "wavenumbers_per_cm": [2274, 2239, 934, 854, 726, 604, 573, 517, 187, 84, 60, 45, 39, 29, 21]}, "positions_Å": "Si53 -0.55 6.06 15.12; Ge56 3.26 2.17 15.13; H77 -0.24 5.65 16.53; H80 2.83 2.48 16.57; Si81 2.30 5.06 17.91; H82 2.65 5.42 16.52; H83 1.26 4.02 17.99; Cl84 1.63 6.73 18.87; Cl85 3.98 4.36 18.84"}, "reactions": [{"sort": "a swap of its Cl for the hydrogen of the face's Ge–H", "equation": "Ge–H* + SiH₂Cl₂ → Ge–Cl* + SiH₃Cl", "reacting_bonds": {"where_the_path's_search_began": "at a GeH bonded to two Ge and one Si", "bonds_to_form": ["Ge52–Cl85", "Si81–H76"], "bonds_to_break": ["Ge52–H76"], "bonds_free_to_break_or_stay": ["Si81–Cl85"]}, "outcome": "One saddle was found on the path.", "clusters": "A value “on a cluster” is the slab's in ωB97M-V, plus the named method's less ωB97M-V's on H12Cl2Ge3Si2, which is cut from each structure around the reacting atoms, with H on its 8 cut bonds. A gas is its own cluster. Those runs are the DFT code's, all-electron and scalar-relativistic, with the functionals in x2c-TZVPPall with added diffuse functions, and with no counterpoise correction. CCSD(T) is on restricted Hartree–Fock orbitals, with a frozen core and frozen natural orbitals, in x2c-TZVPPall, and MP2 adds the step to x2c-QZVPPall with diffuse functions, without extrapolating. Whatever the cluster leaves out, such as most of a molecule's binding by dispersion, stays the hybrid's. As a test of the cut, the change from r²SCAN+rVV10 to ωB97M-V in the barrier differs by 0.03 eV between cluster and slab, or 2% of that value.", "values": [{"quantity": "barrier, from the bound molecule to the highest saddle", "eV": {"r²SCAN+rVV10": 1.36, "HSE06-D3(BJ)": 1.35, "optB88-vdW": 1.17, "rev-vdW-DF2": 1.18, "ωB97M-V": 1.53}, "agreement": "The slab's 5 methods with dispersion span 0.36 eV, or 26% of r²SCAN+rVV10's value."}, {"quantity": "energy of the highest saddle, from the reactants apart", "eV": {"r²SCAN+rVV10": 1.06, "CCSD(T) on a cluster": 1.28, "HSE06-D3(BJ)": 0.9, "optB88-vdW": 0.78, "rev-vdW-DF2": 0.89, "ωB97M-V": 1.14}, "agreement": "The slab's 5 methods with dispersion agree on the sign, and span 0.36 eV, or 34% of r²SCAN+rVV10's value."}, {"quantity": "reaction energy with all the products on the surface, from the reactants apart", "eV": {"r²SCAN+rVV10": -0.08, "CCSD(T) on a cluster": -0.1, "HSE06-D3(BJ)": -0.24, "optB88-vdW": -0.27, "rev-vdW-DF2": -0.14, "ωB97M-V": -0.13}, "agreement": "The slab's 5 methods with dispersion agree on the sign, and span 0.19 eV, about a value near zero."}, {"quantity": "reaction energy with the by-product in the gas, from the reactants apart", "eV": {"r²SCAN+rVV10": 0.18, "CCSD(T) on a cluster": 0.2, "HSE06-D3(BJ)": 0.12, "optB88-vdW": 0.05, "rev-vdW-DF2": 0.1, "ωB97M-V": 0.19}, "agreement": "The slab's 5 methods with dispersion agree on the sign, and span 0.14 eV, or 78% of r²SCAN+rVV10's value."}, {"quantity": "desorption energy of the by-product, which includes the surface's relaxation afterwards, with no barrier searched for", "eV": {"r²SCAN+rVV10": 0.25, "CCSD(T) on a cluster": 0.3, "HSE06-D3(BJ)": 0.35, "optB88-vdW": 0.32, "rev-vdW-DF2": 0.24, "ωB97M-V": 0.31}, "agreement": "The slab's 5 methods with dispersion agree on the sign, and span 0.11 eV, or 44% of r²SCAN+rVV10's value."}], "states": [{"state": "the path's start", "is": "a minimum", "energy_eV": -0.29, "lengths_Å": {"Ge52–Cl85": 4.48, "Si81–H76": 2.98, "Ge52–H76": 1.53, "Si81–Cl85": 2.04}, "bonded_neighbours_Å": {"Ge52": "H76 1.53, Si49 2.44, Ge44 2.44, Ge45 2.45", "H76": "Ge52 1.53", "Si81": "H82 1.47, H83 1.48, Cl85 2.04, Cl84 2.05", "Cl85": "Si81 2.04"}, "loewdin_charges_e": {"Ge52": 0.08, "H76": -0.03, "Si81": 0.93, "Cl85": -0.23, "mean of all atoms": 0.03}, "gap_eV": {"r²SCAN+rVV10": 1.67, "HSE06-D3(BJ)": 2.07}, "dipole_e_Å": -0.1}, {"state": "the saddle", "is": "a saddle", "energy_eV": 1.06, "lengths_Å": {"Ge52–Cl85": 2.71, "Si81–H76": 1.54, "Ge52–H76": 1.86, "Si81–Cl85": 2.53}, "angles_deg": {"H76–Ge52–Cl85": 67, "Si81–Cl85–Ge52": 72, "Ge52–H76–Si81": 128, "Cl85–Si81–H76": 76}, "imaginary_wavenumber_per_cm": 123, "bonded_neighbours_Å": {"Ge52": "H76 1.86, Si49 2.45, Ge44 2.45, Ge45 2.49, Cl85 2.71", "H76": "Si81 1.54, Ge52 1.86", "Si81": "H82 1.47, H83 1.47, H76 1.54, Cl84 2.13, Cl85 2.53", "Cl85": "Si81 2.53, Ge52 2.71"}, "loewdin_charges_e": {"Ge52": 0.28, "H76": -0.1, "Si81": 0.83, "Cl85": -0.43, "mean of all atoms": 0.03}, "gap_eV": {"r²SCAN+rVV10": 1.4, "HSE06-D3(BJ)": 1.82}, "dipole_e_Å": -0.33}, {"state": "the path's end", "is": "a minimum", "energy_eV": -0.08, "lengths_Å": {"Ge52–Cl85": 2.2, "Si81–H76": 1.48, "Ge52–H76": 4.12, "Si81–Cl85": 3.24}, "bonded_neighbours_Å": {"Ge52": "Cl85 2.20, Ge44 2.44, Ge45 2.45, Si49 2.45", "H76": "Si81 1.48", "Si81": "H83 1.47, H82 1.48, H76 1.48, Cl84 2.07", "Cl85": "Ge52 2.20"}, "loewdin_charges_e": {"Ge52": 0.29, "H76": -0.11, "Si81": 0.76, "Cl85": -0.26, "mean of all atoms": 0.03}, "gap_eV": {"r²SCAN+rVV10": 1.66, "HSE06-D3(BJ)": 2.05}, "dipole_e_Å": -0.35}, {"state": "the surface after the step", "is": "a minimum", "lengths_Å": {"Ge52–Cl85": 2.19}, "bonded_neighbours_Å": {"Ge52": "Cl85 2.19, Ge44 2.44, Ge45 2.45, Si49 2.46", "Cl85": "Ge52 2.19"}, "loewdin_charges_e": {"Ge52": 0.29, "Cl85": -0.27, "mean of all atoms": 0.03}, "gap_eV": {"r²SCAN+rVV10": 1.66, "HSE06-D3(BJ)": 2.05}, "band_edges_from_the_vacuum_eV": {"r²SCAN+rVV10": {"highest_filled": -5.39, "lowest_empty": -3.73}, "HSE06-D3(BJ)": {"highest_filled": -5.61, "lowest_empty": -3.56}}, "dipole_e_Å": -0.22}, {"state": "the leaving gas", "is": "a molecule of SiH₃Cl", "lengths_Å": {"Si81–H76": 1.48}, "bonded_neighbours_Å": {"H76": "Si81 1.48", "Si81": "H76 1.48, H83 1.48, H82 1.48, Cl84 2.05"}, "loewdin_charges_e": {"H76": -0.08, "Si81": 0.8, "mean of all atoms": 0.06}, "homo_lumo_gap_eV": {"r²SCAN+rVV10": 7.3, "HSE06-D3(BJ)": 7.87}}], "vibrations_at_its_top": {"method": "r²SCAN+rVV10, harmonic, with imaginary wavenumbers written as negative", "moving_atoms": "H3Cl2GeSi", "zero_point_energy_less_the_reactants_eV": 0.0, "wavenumbers_per_cm": [2302, 2257, 1825, 1077, 879, 832, 809, 754, 418, 306, 220, 197, 185, 177, 133, 132, 81, 69, 49, 32, -118]}, "positions_Å": {"the saddle": "Ge44 6.81 1.37 13.94; Ge45 9.64 4.24 13.85; Si49 6.00 5.18 15.11; Ge52 7.65 3.38 15.07; H76 8.79 3.46 16.54; Si81 8.95 2.45 17.68; H82 8.70 2.92 19.04; H83 8.78 1.04 17.30; Cl84 11.07 2.64 17.55; Cl85 6.45 2.61 17.36", "the surface after the step": "Ge44 6.82 1.41 13.92; Ge45 9.66 4.25 13.84; Si49 6.04 5.09 15.11; Ge52 7.76 3.33 15.09; Cl85 8.34 2.85 17.15"}}, {"sort": "a swap of its Cl for the hydrogen of the face's Si–H", "equation": "Si–H* + SiH₂Cl₂ → Si–Cl* + SiH₃Cl", "reacting_bonds": {"where_the_path's_search_began": "at a SiH bonded to two Ge and one Si", "bonds_to_form": ["Si49–Cl85", "Si81–H73"], "bonds_to_break": ["Si49–H73"], "bonds_free_to_break_or_stay": ["Si81–Cl85"]}, "outcome": "One saddle was found on the path.", "clusters": "A value “on a cluster” is the slab's in ωB97M-V, plus the named method's less ωB97M-V's on H12Cl2Ge2Si3, which is cut from each structure around the reacting atoms, with H on its 8 cut bonds. A gas is its own cluster. Those runs are the DFT code's, all-electron and scalar-relativistic, with the functionals in x2c-TZVPPall with added diffuse functions, and with no counterpoise correction. CCSD(T) is on restricted Hartree–Fock orbitals, with a frozen core and frozen natural orbitals, in x2c-TZVPPall, and MP2 adds the step to x2c-QZVPPall with diffuse functions, without extrapolating. Whatever the cluster leaves out, such as most of a molecule's binding by dispersion, stays the hybrid's. As a test of the cut, the change from r²SCAN+rVV10 to ωB97M-V in the barrier differs by 0.01 eV between cluster and slab, or 1% of that value.", "values": [{"quantity": "barrier, from the bound molecule to the highest saddle", "eV": {"r²SCAN+rVV10": 1.46, "HSE06-D3(BJ)": 1.43, "optB88-vdW": 1.37, "rev-vdW-DF2": 1.34, "ωB97M-V": 1.58}, "agreement": "The slab's 5 methods with dispersion span 0.24 eV, or 16% of r²SCAN+rVV10's value."}, {"quantity": "energy of the highest saddle, from the reactants apart", "eV": {"r²SCAN+rVV10": 1.16, "CCSD(T) on a cluster": 1.3, "HSE06-D3(BJ)": 0.98, "optB88-vdW": 0.97, "rev-vdW-DF2": 1.05, "ωB97M-V": 1.2}, "agreement": "The slab's 5 methods with dispersion agree on the sign, and span 0.23 eV, or 20% of r²SCAN+rVV10's value."}, {"quantity": "reaction energy with all the products on the surface, from the reactants apart", "eV": {"r²SCAN+rVV10": -0.23, "CCSD(T) on a cluster": -0.28, "HSE06-D3(BJ)": -0.38, "optB88-vdW": -0.36, "rev-vdW-DF2": -0.26, "ωB97M-V": -0.31}, "agreement": "The slab's 5 methods with dispersion agree on the sign, and span 0.15 eV, or 65% of r²SCAN+rVV10's value."}, {"quantity": "reaction energy with the by-product in the gas, from the reactants apart", "eV": {"r²SCAN+rVV10": 0.02, "CCSD(T) on a cluster": 0.01, "HSE06-D3(BJ)": -0.04, "optB88-vdW": -0.06, "rev-vdW-DF2": -0.03, "ωB97M-V": 0.0}, "agreement": "The slab's 5 methods with dispersion lie on both sides of zero, and span 0.08 eV."}, {"quantity": "desorption energy of the by-product, which includes the surface's relaxation afterwards, with no barrier searched for", "eV": {"r²SCAN+rVV10": 0.25, "CCSD(T) on a cluster": 0.3, "HSE06-D3(BJ)": 0.34, "optB88-vdW": 0.3, "rev-vdW-DF2": 0.23, "ωB97M-V": 0.31}, "agreement": "The slab's 5 methods with dispersion agree on the sign, and span 0.11 eV, or 44% of r²SCAN+rVV10's value."}], "states": [{"state": "the saddle", "is": "a saddle", "energy_eV": 1.16, "lengths_Å": {"Si49–Cl85": 2.66, "Si81–H73": 1.59, "Si49–H73": 1.68, "Si81–Cl85": 2.43}, "angles_deg": {"H73–Si49–Cl85": 69, "Si81–Cl85–Si49": 71, "Si49–H73–Si81": 129, "Cl85–Si81–H73": 77}, "imaginary_wavenumber_per_cm": 127, "bonded_neighbours_Å": {"Si49": "H73 1.68, Si42 2.35, Ge41 2.39, Ge52 2.48, Cl85 2.66", "H73": "Si81 1.59, Si49 1.68", "Si81": "H82 1.47, H83 1.47, H73 1.59, Cl84 2.12, Cl85 2.43", "Cl85": "Si81 2.43, Si49 2.66"}, "loewdin_charges_e": {"Si49": 0.37, "H73": -0.1, "Si81": 0.87, "Cl85": -0.4, "mean of all atoms": 0.03}, "gap_eV": {"r²SCAN+rVV10": 1.47, "HSE06-D3(BJ)": 1.88}, "dipole_e_Å": -0.19}, {"state": "the path's end", "is": "a minimum", "energy_eV": -0.23, "lengths_Å": {"Si49–Cl85": 2.09, "Si81–H73": 1.48, "Si49–H73": 3.28, "Si81–Cl85": 3.37}, "bonded_neighbours_Å": {"Si49": "Cl85 2.09, Si42 2.36, Ge41 2.40, Ge52 2.46", "H73": "Si81 1.48", "Si81": "H83 1.48, H82 1.48, H73 1.48, Cl84 2.06", "Cl85": "Si49 2.09"}, "loewdin_charges_e": {"Si49": 0.4, "H73": -0.12, "Si81": 0.77, "Cl85": -0.23, "mean of all atoms": 0.03}, "gap_eV": {"r²SCAN+rVV10": 1.64, "HSE06-D3(BJ)": 2.04}, "dipole_e_Å": -0.21}, {"state": "the surface after the step", "is": "a minimum", "lengths_Å": {"Si49–Cl85": 2.08}, "bonded_neighbours_Å": {"Si49": "Cl85 2.08, Si42 2.36, Ge41 2.39, Ge52 2.45", "Cl85": "Si49 2.08"}, "loewdin_charges_e": {"Si49": 0.41, "Cl85": -0.24, "mean of all atoms": 0.03}, "gap_eV": {"r²SCAN+rVV10": 1.64, "HSE06-D3(BJ)": 2.04}, "band_edges_from_the_vacuum_eV": {"r²SCAN+rVV10": {"highest_filled": -5.25, "lowest_empty": -3.61}, "HSE06-D3(BJ)": {"highest_filled": -5.47, "lowest_empty": -3.43}}, "dipole_e_Å": -0.12}]}, {"sort": "exchange of its Cl with the face's Ge–H", "equation": "Ge–H* + SiH₂Cl₂ → Ge–SiH₂Cl* + HCl", "reacting_bonds": {"where_the_path's_search_began": "at a GeH bonded to one Ge and two Si, with that group's own hydrogen", "bonds_to_form": ["H78–Cl85", "Si81–Ge54"], "bonds_to_break": ["Ge54–H78", "Si81–Cl85"]}, "outcome": "One saddle was found on the path.", "values": [{"quantity": "barrier, from the bound molecule to the highest saddle", "eV": {"r²SCAN+rVV10": 1.7, "HSE06-D3(BJ)": 1.71, "optB88-vdW": 1.59, "rev-vdW-DF2": 1.56, "ωB97M-V": 1.93}, "agreement": "The slab's 5 methods with dispersion span 0.37 eV, or 22% of r²SCAN+rVV10's value."}, {"quantity": "energy of the highest saddle, from the reactants apart", "eV": {"r²SCAN+rVV10": 1.4, "HSE06-D3(BJ)": 1.26, "optB88-vdW": 1.2, "rev-vdW-DF2": 1.27, "ωB97M-V": 1.55}, "agreement": "The slab's 5 methods with dispersion agree on the sign, and span 0.35 eV, or 25% of r²SCAN+rVV10's value."}, {"quantity": "reaction energy with all the products on the surface, from the reactants apart", "eV": {"r²SCAN+rVV10": 0.33, "HSE06-D3(BJ)": 0.1, "optB88-vdW": 0.21, "rev-vdW-DF2": 0.29, "ωB97M-V": 0.28}, "agreement": "The slab's 5 methods with dispersion agree on the sign, and span 0.23 eV, or 70% of r²SCAN+rVV10's value."}, {"quantity": "reaction energy with the by-product in the gas, from the reactants apart", "eV": {"r²SCAN+rVV10": 0.53, "HSE06-D3(BJ)": 0.32, "optB88-vdW": 0.42, "rev-vdW-DF2": 0.44, "ωB97M-V": 0.5}, "agreement": "The slab's 5 methods with dispersion agree on the sign, and span 0.21 eV, or 40% of r²SCAN+rVV10's value."}, {"quantity": "desorption energy of the by-product, which includes the surface's relaxation afterwards, with no barrier searched for", "eV": {"r²SCAN+rVV10": 0.2, "HSE06-D3(BJ)": 0.22, "optB88-vdW": 0.2, "rev-vdW-DF2": 0.15, "ωB97M-V": 0.23}, "agreement": "The slab's 5 methods with dispersion agree on the sign, and span 0.08 eV, or 40% of r²SCAN+rVV10's value."}], "states": [{"state": "the saddle", "is": "a saddle", "energy_eV": 1.4, "lengths_Å": {"H78–Cl85": 1.87, "Si81–Ge54": 2.73, "Ge54–H78": 1.8, "Si81–Cl85": 2.77}, "angles_deg": {"Ge54–H78–Cl85": 146, "Si81–Cl85–H78": 35, "H78–Ge54–Si81": 36, "Cl85–Si81–Ge54": 79}, "imaginary_wavenumber_per_cm": 533, "bonded_neighbours_Å": {"Ge54": "H78 1.80, Si43 2.40, Si55 2.45, Si81 2.73, Ge46 2.45", "H78": "Si81 1.65, Ge54 1.80", "Si81": "H83 1.47, H82 1.47, H78 1.65, Cl84 2.09, Ge54 2.73", "Cl85": "none"}, "loewdin_charges_e": {"Ge54": 0.08, "H78": 0.06, "Si81": 0.8, "Cl85": -0.49, "mean of all atoms": 0.03}, "gap_eV": {"r²SCAN+rVV10": 1.63, "HSE06-D3(BJ)": 2.03}, "dipole_e_Å": -0.15}, {"state": "the path's end", "is": "a minimum", "energy_eV": 0.33, "lengths_Å": {"H78–Cl85": 1.3, "Si81–Ge54": 2.38, "Ge54–H78": 3.81, "Si81–Cl85": 3.26}, "bonded_neighbours_Å": {"Ge54": "Si81 2.38, Si43 2.41, Si55 2.46, Ge46 2.45", "H78": "Cl85 1.30", "Si81": "H82 1.48, H83 1.48, Cl84 2.08, Ge54 2.38", "Cl85": "H78 1.30"}, "loewdin_charges_e": {"Ge54": -0.09, "H78": 0.25, "Si81": 0.65, "Cl85": -0.16, "mean of all atoms": 0.03}, "gap_eV": {"r²SCAN+rVV10": 1.68, "HSE06-D3(BJ)": 2.08}, "dipole_e_Å": -0.1}, {"state": "the surface after the step", "is": "a minimum", "lengths_Å": {"Si81–Ge54": 2.37}, "bonded_neighbours_Å": {"Ge54": "Si81 2.37, Si43 2.40, Si55 2.46, Ge46 2.45", "Si81": "H83 1.48, H82 1.48, Cl84 2.07, Ge54 2.37"}, "loewdin_charges_e": {"Ge54": -0.09, "Si81": 0.66, "mean of all atoms": 0.03}, "gap_eV": {"r²SCAN+rVV10": 1.68, "HSE06-D3(BJ)": 2.08}, "band_edges_from_the_vacuum_eV": {"r²SCAN+rVV10": {"highest_filled": -5.23, "lowest_empty": -3.55}, "HSE06-D3(BJ)": {"highest_filled": -5.45, "lowest_empty": -3.38}}, "dipole_e_Å": -0.1}]}], "other_sorts_that_were_searched": [{"sort": "exchange of its Cl with the face's Si–H", "equation": "Si–H* + SiH₂Cl₂ → Si–SiH₂Cl* + HCl", "outcome": "The potential ranked it behind those above, so DFT didn't follow it."}, {"sort": "scission of its Si–Cl bond", "equation": "SiH₂Cl₂ → SiH₂Cl* + Cl*", "outcome": "The potential ranked it behind those above, so DFT didn't follow it."}, {"sort": "exchange of its H with the face's Ge–H", "equation": "Ge–H* + SiH₂Cl₂ → Ge–SiHCl₂* + H₂", "outcome": "The potential ranked it behind those above, so DFT didn't follow it."}, {"sort": "exchange of its H with the face's Si–H", "equation": "Si–H* + SiH₂Cl₂ → Si–SiHCl₂* + H₂", "outcome": "The potential ranked it behind those above, so DFT didn't follow it."}], "rates": {"about": "Rates are by transition-state theory, from each named method's energies on r²SCAN+rVV10's structures, with a value for each temperature. The spread is the range of the methods' logarithms. rev-vdW-DF2 and optB88-vdW are close kin, so their agreement shows little. Gases are ideal, with their translation, rigid rotation, symmetry number and spin. Calculated vibrations are r²SCAN+rVV10's harmonic ones, of the whole molecule and of the surface's light atoms that it engages. A small imaginary one counts as real, and any under 50 cm⁻¹ is raised to that. Estimated vibrations come from a rule of ours, which turns a gas's rigid motions into soft vibrations and is fitted to calculated ones, so their prefactors are only typical ones. On 919 calculated states, most of them outside that fit, it misses the free energy's thermal part by 12% on average (about 13-fold in a rate at 280 °C), and by far more with bulky ligands, so it's shifted to match a like calculated state where there is one. Every site is taken to cover 0.2 nm², to match the calculated one, to ignore its neighbours and to trap each molecule that strikes it while it's empty. Desorption follows from that by detailed balance. “At once” marks a constant over kT/h, about 10¹³ s⁻¹, where this theory fails and no spread is given. A reaction's rate is how fast an unreacted site is converted for good, if that were its only reaction. A product can fall back until its by-product leaves, or until a further step uses it up, which is assumed to take a second. Only the time that a site spends unreacted is counted, so a rate can exceed that step's. The rate includes the wait for a molecule, so it can't exceed the collisions, and methods that all reach that limit may still differ on the barrier. Tunnelling, other conformers and a weakly bound molecule's free gliding are left out, so the spread isn't the whole error. These are single steps on an ideal face, and not rates of growth.", "celsius": [150, 250, 350, 450], "gas_pressure_Pa": 10, "log10_collisions_with_a_site_per_second": [4.4, 4.4, 4.3, 4.3], "the_whole_molecule": {"vibrations": "calculated", "entropy_of_adsorption_J_per_mol_K_at_250_C_and_1_bar": -144, "desorption": {"log10_rate_constant_per_second": {"r²SCAN+rVV10": ["at once", "at once", "at once", "at once"], "rev-vdW-DF2": ["at once", "at once", "at once", "at once"], "optB88-vdW": [12.3, 12.9, "at once", "at once"], "HSE06-D3(BJ)": [11.6, 12.4, 12.9, "at once"], "ωB97M-V": [12.4, "at once", "at once", "at once"]}}, "log10_share_of_sites_taken_if_it_did_not_react": {"r²SCAN+rVV10": [-9.0, -9.5, -9.8, -10.0], "rev-vdW-DF2": [-9.0, -9.5, -9.8, -10.0], "optB88-vdW": [-7.9, -8.6, -9.0, -9.4], "HSE06-D3(BJ)": [-7.2, -8.0, -8.6, -9.0], "ωB97M-V": [-8.0, -8.7, -9.1, -9.4], "spread": [1.8, 1.5, 1.2, 1.0]}}, "reactions": [{"equation": "Ge–H* + SiH₂Cl₂ → Ge–Cl* + SiH₃Cl", "vibrations": "calculated", "over_its_transition_state_from_the_bound_molecule": {"log10_prefactor_per_second_at_250_C": 12.3, "arrhenius_activation_energy_eV_at_250_C": {"r²SCAN+rVV10": 1.36, "rev-vdW-DF2": 1.18, "optB88-vdW": 1.17, "HSE06-D3(BJ)": 1.35, "ωB97M-V": 1.52}, "log10_rate_constant_per_second": {"r²SCAN+rVV10": [-3.9, -0.8, 1.3, 2.8], "rev-vdW-DF2": [-1.8, 0.9, 2.7, 4.0], "optB88-vdW": [-1.6, 1.0, 2.8, 4.1], "HSE06-D3(BJ)": [-3.8, -0.7, 1.3, 2.9], "ωB97M-V": [-5.9, -2.4, -0.1, 1.6], "spread": [4.3, 3.4, 2.9, 2.5]}}, "log10_reverse_rate_constant_per_second": {"r²SCAN+rVV10": [-1.5, 1.0, 2.8, 4.0], "rev-vdW-DF2": [-0.3, 2.0, 3.6, 4.7], "optB88-vdW": [-0.4, 1.9, 3.5, 4.7], "HSE06-D3(BJ)": [-1.6, 1.0, 2.7, 4.0], "ωB97M-V": [-3.1, -0.3, 1.7, 3.1], "spread": [2.8, 2.3, 1.9, 1.6]}, "desorption_of_its_by_product": {"log10_rate_constant_per_second": {"r²SCAN+rVV10": ["at once", "at once", "at once", "at once"], "rev-vdW-DF2": ["at once", "at once", "at once", "at once"], "optB88-vdW": [12.8, "at once", "at once", "at once"], "HSE06-D3(BJ)": [12.4, 13.0, "at once", "at once"], "ωB97M-V": [12.9, "at once", "at once", "at once"]}}, "log10_chance_that_a_colliding_molecule_reacts_before_it_leaves": {"r²SCAN+rVV10": [-17.3, -14.6, -12.8, -11.5], "rev-vdW-DF2": [-15.3, -13.0, -11.5, -10.3], "optB88-vdW": [-13.9, -11.9, -10.5, -9.5], "HSE06-D3(BJ)": [-15.4, -13.1, -11.6, -10.4], "ωB97M-V": [-18.3, -15.5, -13.5, -12.1], "spread": [4.4, 3.6, 3.0, 2.6]}, "log10_rate_per_site_per_second_if_it_were_the_only_reaction": {"r²SCAN+rVV10": [-12.9, -10.3, -8.5, -7.2], "rev-vdW-DF2": [-10.9, -8.7, -7.1, -6.0], "optB88-vdW": [-9.5, -7.6, -6.2, -5.2], "HSE06-D3(BJ)": [-11.0, -8.8, -7.2, -6.1], "ωB97M-V": [-13.9, -11.1, -9.2, -7.8], "spread": [4.4, 3.5, 3.0, 2.6]}}, {"equation": "Si–H* + SiH₂Cl₂ → Si–Cl* + SiH₃Cl", "vibrations": "calculated and estimated", "over_its_transition_state_from_the_bound_molecule": {"log10_prefactor_per_second_at_250_C": 12.1, "log10_rate_constant_per_second": {"r²SCAN+rVV10": [-5.2, -1.9, 0.4, 2.0], "rev-vdW-DF2": [-3.8, -0.8, 1.3, 2.8], "optB88-vdW": [-4.1, -1.0, 1.1, 2.6], "HSE06-D3(BJ)": [-4.9, -1.6, 0.6, 2.2], "ωB97M-V": [-6.6, -3.0, -0.6, 1.2], "spread": [2.8, 2.2, 1.9, 1.6]}}, "log10_rate_per_site_per_second_if_it_were_the_only_reaction": {"r²SCAN+rVV10": [-14.1, -11.3, -9.4, -8.0], "rev-vdW-DF2": [-12.9, -10.3, -8.5, -7.2], "optB88-vdW": [-12.0, -9.6, -7.9, -6.7], "HSE06-D3(BJ)": [-12.1, -9.7, -8.0, -6.8], "ωB97M-V": [-14.6, -11.7, -9.7, -8.3], "spread": [2.6, 2.1, 1.8, 1.6]}}, {"equation": "Ge–H* + SiH₂Cl₂ → Ge–SiH₂Cl* + HCl", "vibrations": "calculated and estimated", "over_its_transition_state_from_the_bound_molecule": {"log10_prefactor_per_second_at_250_C": 12.3, "log10_rate_constant_per_second": {"r²SCAN+rVV10": [-7.3, -3.6, -1.0, 0.8], "rev-vdW-DF2": [-5.7, -2.3, 0.1, 1.8], "optB88-vdW": [-6.0, -2.5, -0.2, 1.6], "HSE06-D3(BJ)": [-7.4, -3.7, -1.1, 0.7], "ωB97M-V": [-10.1, -5.8, -2.9, -0.8], "spread": [4.4, 3.5, 3.0, 2.6]}}, "log10_rate_per_site_per_second_if_it_were_the_only_reaction": {"r²SCAN+rVV10": [-16.3, -13.1, -10.8, -9.2], "rev-vdW-DF2": [-14.7, -11.8, -9.8, -8.3], "optB88-vdW": [-13.9, -11.1, -9.2, -7.8], "HSE06-D3(BJ)": [-14.6, -11.7, -9.7, -8.2], "ωB97M-V": [-18.1, -14.5, -12.0, -10.2], "spread": [4.2, 3.4, 2.8, 2.4]}}]}, "run_times": ["placing of the adsorbate's starts, by geometry alone: 2 s on 4 vCPUs (Intel Xeon).", "relaxations with a learned potential, and not DFT, 2 runs (85 atoms): 1 to 19 s each on one shared H100.", "anneals by molecular dynamics, and relaxations with a learned potential, and not DFT, 4 runs (80 to 85 atoms): 34 to 91 s each on one shared H100.", "search for poses with the learned potential PET-MAD-S 1.6.0 and D3 (85 atoms): 733 s on 16 vCPUs (AMD EPYC).", "r²SCAN+rVV10 relaxation, with the learned potential PET-MAD choosing the steps, 15 runs (80 to 85 atoms): 36 to 150 s each on 16 vCPUs (AMD EPYC, Intel Xeon).", "r²SCAN+rVV10 single point, with a search for lower electronic states, 19 runs (80 to 85 atoms): 67 to 309 s each on 16 vCPUs (AMD EPYC, Intel Xeon).", "r²SCAN+rVV10 relaxation of a molecule in the DFT code, with the learned potential PET-MAD choosing the steps, 4 runs (2 to 5 atoms): 17 to 45 s each on 8 vCPUs (AMD EPYC, Intel Xeon).", "r²SCAN+rVV10 single point of a molecule in the DFT code, with a search for lower electronic states, 4 runs (2 to 5 atoms): 19 to 67 s each on 8 vCPUs (AMD EPYC, Intel Xeon).", "search for the step's paths with the learned potential PET-MAD and D3(BJ), 7 runs (85 atoms): 1,456 to 5,356 s each on 16 vCPUs (AMD EPYC, Intel Xeon).", "first guesses at the step's saddles with the learned potential PET-MAD and D3(BJ), 7 runs (85 atoms): 227 to 357 s each on 16 vCPUs (AMD EPYC, Intel Xeon).", "searches for saddles and their ends with a learned potential, and not DFT, 21 runs (85 atoms): 14 to 261 s each on one shared H100.", "turning groups about their bonds, with no energies, 7 runs: 2 to 3 s each on 4 vCPUs (AMD EPYC).", "checks of the proposed structures with the learned potential PET-MAD and D3(BJ), 7 runs (85 atoms): 36 to 98 s each on 8 vCPUs (AMD EPYC, Intel Xeon).", "r²SCAN+rVV10 search for saddles and their ends in the DFT code, with the learned potential PET-MAD choosing the steps, 3 runs (85 atoms): 601 to 1,946 s each on 32 vCPUs (AMD EPYC, Intel Xeon).", "rev-vdW-DF2 single point of a molecule in the DFT code, with a search for lower electronic states, 4 runs (2 to 5 atoms): 15 to 38 s each on 8 vCPUs (AMD EPYC, Intel Xeon).", "optB88-vdW single point of a molecule in the DFT code, with a search for lower electronic states, 4 runs (2 to 5 atoms): 10 to 44 s each on 8 vCPUs (AMD EPYC).", "HSE06-D3(BJ) single point of a molecule in the DFT code, with a search for lower electronic states, 4 runs (2 to 5 atoms): 17 to 42 s each on 8 vCPUs (AMD EPYC, Intel Xeon).", "ωB97M-V single point of a molecule in the DFT code, with a search for lower electronic states, 4 runs (2 to 5 atoms): 24 to 102 s each on 8 vCPUs (AMD EPYC).", "rev-vdW-DF2 single point, with a search for lower electronic states, 2 runs (80 to 85 atoms): 49 to 60 s each on 16 vCPUs (AMD EPYC).", "optB88-vdW single point, with a search for lower electronic states, 2 runs (80 to 85 atoms): 56 to 61 s each on 16 vCPUs (AMD EPYC).", "HSE06-D3(BJ) single point, with a search for lower electronic states, 2 runs (80 to 85 atoms): 324 to 618 s each on 16 vCPUs (AMD EPYC, Intel Xeon).", "ωB97M-V single point, with a search for lower electronic states, 2 runs (80 to 85 atoms): 1,348 to 1,553 s each on 16 vCPUs (AMD EPYC).", "rev-vdW-DF2 single points on 4 structures in the DFT code, with a search for lower electronic states, 3 runs (85 atoms): 205 to 894 s each on 16 vCPUs (AMD EPYC, Intel Xeon).", "optB88-vdW single points on 4 structures in the DFT code, with a search for lower electronic states, 3 runs (85 atoms): 206 to 358 s each on 16 vCPUs (AMD EPYC, Intel Xeon).", "HSE06-D3(BJ) single points on 4 structures in the DFT code, with a search for lower electronic states, 3 runs (85 atoms): 1,656 to 1,848 s each on 16 vCPUs (AMD EPYC).", "ωB97M-V single points on 4 structures in the DFT code, with a search for lower electronic states, 3 runs (85 atoms): 5,615 to 7,079 s each on 16 vCPUs (AMD EPYC).", "r²SCAN+rVV10 force constants by finite differences in the DFT code, 8 runs (80 to 85 atoms): 80 to 733 s each on 16 vCPUs (AMD EPYC, Intel Xeon).", "r²SCAN+rVV10 force constants by finite differences in the DFT code, 2 runs (5 atoms): 76 to 97 s each on 8 vCPUs (AMD EPYC).", "single points of a molecule or a capped cluster in HSE06-D3(BJ), ωB97M-V, r²SCAN+rVV10, in a triple-zeta basis, in the DFT code, 13 runs (5 to 19 atoms): 4 to 117 s each on 8 vCPUs (AMD EPYC, Intel Xeon).", "CCSD(T) of a molecule or a capped cluster in a triple-zeta basis, with MP2 in a quadruple-zeta one, in the DFT code, 7 runs (14 to 19 atoms): 29 to 139 s each on 16 vCPUs (AMD EPYC, Intel Xeon).", "CCSD(T) of a molecule or a capped cluster in a triple-zeta basis, with MP2 in a quadruple-zeta one, in the DFT code, 3 runs (5 atoms): 5 to 25 s each on 8 vCPUs (AMD EPYC, Intel Xeon).", "CCSD(T) of a molecule or a capped cluster in a triple-zeta basis, with MP2 in a quadruple-zeta one, in the DFT code, 3 runs (19 atoms): 44 to 89 s each on 32 vCPUs (AMD EPYC, Intel Xeon)."]}